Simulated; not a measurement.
{"formula": "BaGa2Se4", "space_group": "Cccm", "property": "point defect", "of": {"defect": "Se on Ga's site"}, "method": {"name": "DD-RSH-CAM supercell at one k-point, with the atoms held where r²SCAN+rVV10 left them after a search in PBEsol, and corrected for its size", "program": "VASP 6.6.1, with our DFT code for the band gap and the permittivities, and pydefect 0.10.1 for the correction"}, "notes": ["Charges from +3 to −3 were calculated, in a supercell of 56 atoms whose images lie 12.5 Å apart. There, at one mean-value k-point, away from Γ, VASP relaxed 29 defect structures with PBEsol, and then, with r²SCAN+rVV10, the best at each charge that the defect held. A relaxation stops, often at its first step in the second functional, once it is predicted to gain under 4 meV more in the first or 8 meV in the second, and that gain is counted. One that runs out of steps may have up to 50 meV left. The size correction (after Kumagai and Oba) uses a static permittivity of 8.0 to 10.9 by axis.", "Only the nearest neighbours are listed, so longer bonds may be left out.", "The remaining notes are on the crystal's structure and ground state.", "The gap in r²SCAN+rVV10 is typically 20 to 30% too narrow, by our tests."], "structure": {"cell": {"a": 6.269, "b": 11.285, "c": 11.334}, "sites": [["Ba", "4a", 0, 0, 0.25], ["Ga", "8l", 0.0007, 0.2573, 0], ["Se", "8k", 0.25, 0.25, 0.163], ["Se", "8l", 0.2405, 0.9131, 0]], "relaxed_in": "r²SCAN+rVV10", "starting_structure": "a calculated one from the Materials Project"}, "values": {"host_band_gap_eV": 3.44, "stable_charges": [3, 1, 0, -1, -2, -3], "transition_levels": [{"charges": "+3/+1", "above_valence_band_eV": 0.46, "below_conduction_band_eV": 2.98}, {"charges": "+1/0", "above_valence_band_eV": 1.42, "below_conduction_band_eV": 2.03}, {"charges": "0/-1", "above_valence_band_eV": 1.81, "below_conduction_band_eV": 1.63}, {"charges": "-1/-2", "above_valence_band_eV": 2.69, "below_conduction_band_eV": 0.75}, {"charges": "-2/-3", "above_valence_band_eV": 2.96, "below_conduction_band_eV": 0.49}]}, "ground_state": {"method": "r²SCAN+rVV10", "program": "our DFT code", "energy_above_hull_meV_per_atom": 0, "magnetic_order": "none"}, "notes_on_the_results": {"notes": ["VASP then ran DD-RSH-CAM on seven of the defect's structures and on the perfect cell, with the atoms held. Those are the states that were stable in r²SCAN or might become so, and the hybrid hasn't tested any other charge. The valence-band top is the perfect cell's highest level, moved by r²SCAN's step from its k-point to the true top, and the gap of 3.4 eV is DD-RSH-CAM's by our DFT code. DD-RSH-CAM's share of exact exchange falls from 100% at short range to 18% at long range, which is the inverse of the crystal's electronic permittivity, and is half way between at 0.4 Å.", "As the Fermi level rises through the gap, the defect's charge goes from +3 to +1, then 0, then −1, then −2, then −3. (+3/+1) lies 0.46 eV above the valence-band top and 2.98 eV below the conduction-band bottom. It takes more than one electron at once (negative U), and there the charge +2 lies 0.10 eV higher. (+1/0) lies 1.42 eV above the valence-band top and 2.03 eV below the conduction-band bottom. (0/−1) lies 1.81 eV above the valence-band top and 1.63 eV below the conduction-band bottom. (−1/−2) lies 2.69 eV above the valence-band top and 0.75 eV below the conduction-band bottom. (−2/−3) lies 2.96 eV above the valence-band top and 0.49 eV below the conduction-band bottom.", "Counting from the valence-band top, the study from r²SCAN+rVV10's energies, in HSE06's gap of 2.8 eV, has (+1/0) at 1.05 eV; (0/−1) at 1.49 eV; (−1/−2) at 2.18 eV; (−2/−3) at 2.50 eV. That puts (+1/0) 1.76 eV, (0/−1) 1.32 eV, (−1/−2) 0.64 eV and (−2/−3) 0.32 eV below HSE06's conduction-band bottom.", "At a charge of +3, it has 3 Se at 2.38 to 2.45 Å, where Ga had 4 Se at 2.40 to 2.45 Å (of which 1 Se is now 3.13 Å away), and lies 0.3 Å off the site, and 2 Se atoms have moved 0.6 to 0.7 Å off their sites, and two Se have formed a bond of 2.40 Å. At a charge of +1, it has 4 Se at 2.46 to 2.57 Å, where Ga had 4 Se at 2.40 to 2.45 Å. At a charge of 0, with one unpaired electron and 91% of the atoms' spin on two Se, it has 4 Se at 2.53 to 3.08 Å and 1 Ga at 3.08 Å, where Ga had 4 Se at 2.40 to 2.45 Å and 1 Ga at 3.13 Å, and lies 0.4 Å off the site. At a charge of −1, it has 3 Se at 2.48 to 2.63 Å and 1 Ga at 3.00 Å, where Ga had 4 Se at 2.40 to 2.45 Å and 1 Ga at 3.13 Å (of which 1 Se is now 3.61 Å away), and lies 0.7 Å off the site. At a charge of −2, with one unpaired electron and 70% of the atoms' spin on two Se, it has 2 Se at 2.48 to 2.60 Å, where Ga had 4 Se at 2.40 to 2.45 Å (of which 2 Se are now 3.98 Å away), and lies 1.8 Å off the site, and one Se atom has moved 0.8 Å away from the defect's site."], "on_the_method": {"known_error": "This sort of defect wasn't checked systematically, but donors' levels deeper than 0.1 eV were 0.4 eV from measured ones on average, and anion vacancies' 0.2 eV."}}, "run_times": {"this_property": ["Our DFT code, r²SCAN DFPT permittivity and Born charges with their ground state (14 atoms, 48 k-points, further k-points of its own for the field's response): 32 s on 16 vCPUs (AMD EPYC).", "Our DFT code, RPA@r²SCAN dielectric matrix at one q-point with its ground state (14 atoms, 3 k-points, 1,672 empty bands, 150 eV screening cutoff): 2.0 min on 16 vCPUs (Intel Xeon).", "Our DFT code, DD-RSH-CAM single point (14 atoms, 24 k-points): 2.4 min on 16 vCPUs (Intel Xeon).", "Our DFT code, DD-RSH-CAM's screened stand-in single point with band energies (14 atoms, 24 k-points, bands at 2 k-points): 3.6 min on 16 vCPUs (Intel Xeon).", "Our DFT code, r²SCAN single point, 2 runs (14 atoms): 8 s (24 k-points) and 24 s (108 k-points) on 4 vCPUs.", "Our DFT code, r²SCAN single point with band energies, 3 runs (14 atoms, 24 k-points): from 9 s (bands at 6 k-points) to 20 s (bands at 50 k-points) on 4 vCPUs, summing to 45 s.", "Our DFT code, HSE06 single point with band energies (14 atoms, 24 k-points, bands at 2 k-points): 2.6 min on 16 vCPUs (Intel Xeon).", "Our DFT code, r²SCAN single point with band energies (14 atoms, 75 k-points, bands at 4 k-points): 24 s on 4 vCPUs (Intel Xeon).", "Our DFT code, r²SCAN DFPT Γ-point phonons, permittivity and Born charges with their ground state (14 atoms, 48 k-points, further k-points of its own for the field's response): 2.1 min on 16 vCPUs (Intel Xeon).", "pydefect, finite-size charge corrections, 38 runs: 2 to 3 s each on 4 vCPUs, summing to 87 s.", "Its runs, timed or not, include those on the perfect crystal, and the semilocal search for the defect's structures."]}}